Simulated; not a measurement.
{"formula": "C32H24N2O2", "space_group": "P-1", "property": "Bader charges", "method": {"name": "r²SCAN+rVV10, with Bader's analysis of the density", "program": "our DFT code", "known_error": "In our tests on over 100 crystals, our DFT code's and VASP's mean charges of an element differed by 0.01 e in the median, and by about 0.3 e at most, in perchlorates, where our DFT code's match a calculation with all the electrons."}, "notes": ["Sites are numbered by element in the order of the structure's list, and are given only where an element's atoms differ by 0.05 e or more.", "A Bader charge is not an oxidation state: in a salt it's usually smaller, and in an alloy it also counts how the atoms share the space.", "Our own script averages the atoms' charges, and gives any maximum of the density on a bond between two like atoms of a non-metal or metalloid to those atoms.", "The remaining notes are on the crystal's structure and ground state.", "In a crystal of molecules, the gap in r²SCAN+rVV10 was typically 35 to 45% narrower than by G₀W₀ in our tests."], "structure": {"cell": {"a": 8.543, "b": 8.901, "c": 8.975, "alpha": 61.38, "beta": 66.47, "gamma": 69.39}, "sites": [["C", "2i", 0.0018, 0.2244, 0.2605], ["C", "2i", 0.048, 0.3614, 0.2548], ["C", "2i", 0.084, 0.1667, 0.1213], ["C", "2i", 0.1554, 0.6521, 0.4689], ["C", "2i", 0.1773, 0.4475, 0.1039], ["C", "2i", 0.2004, 0.1662, 0.748], ["C", "2i", 0.2155, 0.2391, 0.9775], ["C", "2i", 0.2628, 0.3831, 0.9669], ["C", "2i", 0.2786, 0.1006, 0.6171], ["C", "2i", 0.2998, 0.172, 0.8362], ["C", "2i", 0.3255, 0.6719, 0.9553], ["C", "2i", 0.3867, 0.475, 0.8201], ["C", "2i", 0.4189, 0.6183, 0.8141], ["C", "2i", 0.443, 0.9584, 0.3411], ["C", "2i", 0.4586, 0.0354, 0.5695], ["C", "2i", 0.4798, 0.11, 0.7875], ["H", "2i", 0.0424, 0.0609, 0.1282], ["H", "2i", 0.1009, 0.8372, 0.6301], ["H", "2i", 0.0614, 0.2199, 0.7795], ["H", "2i", 0.1094, 0.7925, 0.4013], ["H", "2i", 0.188, 0.588, 0.3801], ["H", "2i", 0.1967, 0.103, 0.5496], ["H", "2i", 0.2685, 0.6337, 0.5089], ["H", "2i", 0.304, 0.0096, 0.3686], ["H", "2i", 0.3481, 0.7866, 0.9517], ["H", "2i", 0.4553, 0.4317, 0.7124], ["H", "2i", 0.4395, 0.8884, 0.1458], ["H", "2i", 0.5151, 0.6886, 0.7035], ["O", "2i", 0.0214, 0.5751, 0.6183], ["N", "2i", 0.2095, 0.5902, 0.0958]], "relaxed_in": "r²SCAN+rVV10", "starting_structure": "a measured one from the Crystallography Open Database"}, "values": {"mean_charges_e": {"C": 0.11, "H": 0.05, "O": -1.15, "N": -1.28}, "charges_of_unlike_sites_e": {"C1": -0.03, "C2": 0.55, "C3": -0.03, "C4": 0.44, "C5": 0.54, "C6": -0.04, "C7": 0.0, "C8": -0.02, "C9": -0.05, "C10": -0.02, "C11": 0.61, "C12": -0.05, "C13": -0.03, "C14": -0.05, "C15": -0.02, "C16": -0.05, "H1": 0.05, "H2": 0.05, "H3": 0.1, "H4": 0.01, "H5": 0.11, "H6": 0.03, "H7": 0.03, "H8": 0.04, "H9": 0.06, "H10": 0.06, "H11": 0.05, "H12": 0.07}, "mean_basin_volumes_Å3": {"C": 10.1, "H": 6.4, "O": 13.4, "N": 14.9}}, "ground_state": {"method": "r²SCAN+rVV10", "program": "our DFT code", "energy_above_hull_meV_per_atom": 197, "magnetic_order": "none"}, "run_times": {"this_property": ["Our DFT code, r²SCAN+rVV10 single point with Bader charges (60 atoms, 80 k-points): 37 s on 16 vCPUs (Intel Xeon)."]}}